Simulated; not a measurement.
{"title": "Selective deposition: Ru(dmbd)(CO)₃ [tricarbonyl(2,3-dimethylbutadiene)ruthenium] on a layer of the inhibitor Hacac [acetylacetone (enol)] on amorphous Si₃N₄ with 4.3 NH₂ and 4.3 NH per nm²", "layer": {"each_molecule_binds_by": "Hacac + NH₂* → C₅H₇O₂* + NH₃", "molecules_in_the_full_cell": 4, "molecules_per_nm2": 3.4, "note": "The layer is taken as given here, whether or not it would form and last at a process's temperature."}, "notation": "A star marks what is bound to the surface, and an inhibitor's group is written as its formula in square brackets.", "series": [{"series": "Selective deposition: Ru(dmbd)(CO)₃ [tricarbonyl(2,3-dimethylbutadiene)ruthenium] on a layer of Hacac [acetylacetone (enol)] on each surface", "what_changes": "the surface"}, {"series": "Selective deposition: each precursor on a layer of Hacac [acetylacetone (enol)] on amorphous Si₃N₄ with 4.3 NH₂ and 4.3 NH per nm²", "what_changes": "the precursor"}, {"series": "Selective deposition: Ru(dmbd)(CO)₃ [tricarbonyl(2,3-dimethylbutadiene)ruthenium] on a layer of each inhibitor on amorphous Si₃N₄ with 4.3 NH₂ and 4.3 NH per nm²", "what_changes": "the inhibitor"}], "method": {"slab": "The slab was cut from a glass that learned NEP potentials quenched from the melt, and that r²SCAN+rVV10 relaxed to zero stress. Its lower part is held, and the cut bonds there are capped with H. The learned PET-MAD-S 1.6 annealed both the glass and the slab's top, and r²SCAN+rVV10 then chose among several forms. Learned potentials proposed the layer's packing. For this record DFT relaxed all but the 39 held atoms of the slab's 149 (Si₃₁C₂₀H₄₈N₄₂O₈), in a periodic cell of 10.73 by 10.87 Å at 87° (1.16 nm²) that is 30 Å high. Those atoms and that height are the full layer's.", "dft": "Plane-wave PAW DFT, with a cutoff of 540 eV (around which the plane waves fade out), the Γ point alone, Gaussian smearing of 0.01 eV and a dipole correction. Each gas is one molecule in a box, at the same cutoff. Structures were converged on r²SCAN+rVV10's own forces, to 0.05 eV/Å, or at worst 0.1, unless a doubt says otherwise, by our optimiser, in which a learned potential only chooses the next point. Each energy is then a single point with a search for lower electronic states, magnetic ones included. The values in HSE06-D3(BJ), optB88-vdW, rev-vdW-DF2 and ωB97M-V are such single points on r²SCAN+rVV10's structures, and not those methods' own minima or saddles.", "search": "The structures were proposed by the potential PET-MAD (PET-MAD-S 1.6, learned from r²SCAN without spin), with D3(BJ) added. For binding, the whole precursor was dropped on the layer from up to 32 starts, and the lowest were briefly annealed with the layer. A reaction's own start counts as bound too, unless the potential's way in to it has a hump that would hinder it. A lower start behind such a hump is noted, or listed as a reaction if it binds by over 1.8 eV. Each search's energies count from the lowest, in DFT, of a few forms of the layer alone, among them any lower one that it had itself made. These reactions were searched, unless a note says otherwise: the sort that is fastest on the clean face and up to two others, at the roomiest places that the layer leaves, and the likeliest of a few sorts of attack on the inhibitor. For each, the precursor was lowered into the layer from up to 32 starts, held with its bonds half made, and annealed. The lowest structures were climbed to saddles, or scanned along those bonds. Where the top was low, the precursor was also drawn back out by stages, to look for a higher point on its way in. DFT then converged the best path's top and its products, but didn't follow the path between them. A saddle has a negative curvature in DFT along the reacting bonds, and may have soft unstable motions besides. Where none was reached, the top is a structure that springs held, without the springs' energy, which can lie above or below the true saddle. Where the way in has a top too, the values are for the one whose free energy at 500 K is estimated to be higher, and each rate takes whichever is higher by its own method and temperature. One search or more was repeated with springs that keep the face's reacting atoms or the attacked inhibitor in place, as its first path had strayed. That can also bar a real path, such as one that pulls an atom out of the face. A second learned potential also annealed some of the best structures, and its structure is used where DFT found that clearly lower. A lower pose or path, or another reaction altogether, may exist.", "states": "All of these are r²SCAN+rVV10's, unless a key names another method. An atom's number is its place in the cell, and a bonded neighbour is any atom within about 1.3 times the sum of the covalent radii, which at a saddle can be a mere contact. Energies count from the surface before the step, with any arriving gas far away. A slab's gap and edges are those of the whole thin slab at its k-points, surface states and underside included, so they aren't the material's own. The dipole is the whole cell's, and is positive where its positive end is on top. The room above a site is the mean distance to the inhibitors' nearest heavy atom from points 1.5, 3 and 4.5 Å above it, each counted up to 6 Å. Positions are those of the precursor and the atoms that hold it, with the vacuum along +z.", "rates": "Rates are by transition-state theory, from each named method's energies on r²SCAN+rVV10's structures, with a value for each temperature. The spread is the range of the methods' logarithms. rev-vdW-DF2 and optB88-vdW are close kin, so their agreement shows little. Gases are ideal, with their translation, rigid rotation, symmetry number and spin. Estimated vibrations come from a rule of ours, which turns a gas's rigid motions into soft vibrations and is fitted to calculated ones, so their prefactors are only typical ones. On 919 calculated states, most of them outside that fit, it misses the free energy's thermal part by 12% on average (about 13-fold in a rate at 280 °C), and by far more with bulky ligands, so it's shifted to match a like calculated state where there is one. For a bulky precursor that is bonded or reacting on an insulator's layer, that shift instead comes from fits of ours to how tightly its structure is held, made on about 4,000 calculated states. With each face left out in turn, they miss those states' thermal part by 5% on average (about threefold in a rate at 250 °C). They're less sure in the most crowded states, and at a top that is no saddle. Every site is taken to cover 0.2 nm², to match the calculated one, to ignore its neighbours and to trap each molecule that strikes it while it's empty. Desorption follows from that by detailed balance. “At once” marks a constant over kT/h, about 10¹³ s⁻¹, where this theory fails and no spread is given. A reaction's rate is how fast an unreacted site is converted for good, if that were its only reaction. A product can fall back until its by-product leaves, or until a further step uses it up, which is assumed to take a second. Only the time that a site spends unreacted is counted, so a rate can exceed that step's. The rate includes the wait for a molecule, so it can't exceed the collisions, and methods that all reach that limit may still differ on the barrier. Tunnelling, other conformers and a weakly bound molecule's free gliding are left out, so the spread isn't the whole error. These are single steps on an ideal face, and not rates of growth."}, "known_errors": ["A second check judged r²SCAN+rVV10's mean errors by pass marks that we fixed beforehand. Its measurements are mostly of small molecules, and its desorptions mostly of weakly bound ones, near 200 K. The 55 free-energy barriers to desorption from metals were 22% off, mostly too high, which passes, but is no better than guessing one value for all (rev-vdW-DF2 was 30% off, mostly too low, and misses). Without Au and Ag r²SCAN+rVV10's error is 32%, which would miss. The 31 on bare oxides and graphite were 18% off, which passes (rev-vdW-DF2 was 29% off, and misses). The 20 prefactors of desorption were 1.5 decades off, mostly too high, which only just passes, but is no better than guessing one value for all. The 16 free-energy barriers to a first reaction on metals were 26% off, mostly too low, which misses (rev-vdW-DF2 was 26% off, mostly too low, and misses). The 14 free-energy barriers to a layer's decomposition on metals were 51% off, mostly too high, which misses, and is no better than guessing one value for all (rev-vdW-DF2 was 50% off, and misses). The worst was four times too high, in a perfect layer that left its fragments no free site, and 3 more layers gave no value. The 10 chances that a precursor reacts at a collision were 4.2 decades off, too high in 8, which misses, and is no better than guessing one value for all (rev-vdW-DF2 was 4.0 decades off, too high in 8, and misses). About half of those references are our estimates from the dose that saturates a face, whereas the calculation is for its best site. The 12 chances that H₂ or CH₄ reacts at a collision with a metal were 1.6 decades off, too high in 12, which passes (rev-vdW-DF2 was 1.0 decades off, too high in 10, and passes). The 43 full layers' densities were 27% off, which misses. On metals the outcome was right for 42 of 43 molecules that react on heating, and 18 of 27 that leave whole, which misses. Another 5 of its slowest cases hadn't ended. No rate was checked for a precursor of Mo, Ru or Hf, on a native oxide, or for any precursor on a layer.", "The layer is one packing in a small periodic cell, on an ideal slab, and a missing molecule repeats in every cell. A real layer has a range of gaps, and boundaries and dirt, and can spread aside to make room. A co-reactant can also change it, as by hydrolysing a silane's remaining ligands. So these numbers don't say whether a real film grows. No barrier in a layer has been checked against a measurement.", "Forty cases on layers were searched again, from another seed and with twice the effort. In r²SCAN+rVV10, 76 bound states moved by 0.06 eV on average (5% of the binding), and three were lower by 0.2 to 0.9 eV. 126 reactions' tops moved by 0.15 eV (13% of their mean distance from the gas's level): 12 were lower by 0.2 to 1.3 eV, and 14 higher by 0.2 to 1.0. Both searches share their potentials and their rules for sites, and can miss the same path.", "Outside the rates, energies are electronic ones, extrapolated to no smearing, with no zero-point, thermal or entropy terms and no spin–orbit coupling. They hold for this slab and coverage, and the slab's size wasn't varied for this case.", "These are calculated steps on ideal slabs, and no forecast of whether or where a film grows, even where the methods agree. A rule that we built on such steps called 22 of 50 published cases of selective deposition rightly (44%), where always saying “no selectivity” gets 25.", "The Si₃N₄ slab isn't in its lowest form. The values here count from the slab as it was prepared, unless they say otherwise."], "doubts": ["This is one patch of 1.2 nm² of one glass, whose sites differ from each other and from other patches'. Its top has tetrahedra that share an edge, which may be unusually reactive."], "on_the_full_layer": {"doubts": ["Some of these results are doubtful; see the notes after them."], "the_layer_alone": {"room_above_the_roomiest_site_Å": 2.3, "gap_eV": {"r²SCAN+rVV10": 2.79, "HSE06-D3(BJ)": 3.81}, "band_edges_from_the_vacuum_eV": {"r²SCAN+rVV10": {"highest_filled": -5.1, "lowest_empty": -2.31}, "HSE06-D3(BJ)": {"highest_filled": -5.69, "lowest_empty": -1.87}}, "dipole_e_Å": 0.11}, "binding": {"value": {"quantity": "adsorption energy of the whole precursor, which is negative where it binds", "eV": {"r²SCAN+rVV10": -0.59, "HSE06-D3(BJ)": -0.61, "optB88-vdW": -0.77, "rev-vdW-DF2": -0.53}, "agreement": "The slab's 4 methods with dispersion agree on the sign, and span 0.24 eV, or 41% of r²SCAN+rVV10's value."}, "held_by": "no bond or hydrogen bond, going by distances", "shortest_distances_Å": {"its H to an inhibitor's O": 2.34}, "height_of_its_Ru_above_the_undisturbed_layer's_highest_heavy_atom_Å": 2.1, "bader_charge_of_the_bound_molecule_e": 0.0}, "reactions": [{"sort": "loss of its CO to the gas", "equation": "Ru(dmbd)(CO)₃ → Ru(dmbd)(CO)₂* + CO"}, {"sort": "a reaction in which the face's Si–N bond parts", "equation": "Ru(dmbd)(CO)₃ → RuC₉H₁₀O₃(NH₂)*, with what it took from the face in brackets"}, {"sort": "an attack at a lone pair of the inhibitor's O", "equation": "[C₅H₇O₂]* + Ru(dmbd)(CO)₃ → [C₅H₇O₂]Ru(dmbd)(CO)₂* + CO", "outcome": "DFT converged a saddle. On the way in between the inhibitors, the potential found no hump that lay above both its own top of the reaction and a level 1.1 eV under the gas.", "doubts": ["Some of these results are doubtful; see the notes after them."], "values": [{"quantity": "energy of the saddle, from the layer and the gas apart", "eV": {"r²SCAN+rVV10": 1.01, "HSE06-D3(BJ)": 1.12, "optB88-vdW": 0.78, "rev-vdW-DF2": 1.06}, "agreement": "The slab's 4 methods with dispersion agree on the sign, and span 0.34 eV, or 34% of r²SCAN+rVV10's value."}, {"quantity": "barrier, from the bound precursor to the saddle", "eV": {"r²SCAN+rVV10": 1.6, "HSE06-D3(BJ)": 1.73, "optB88-vdW": 1.56, "rev-vdW-DF2": 1.58}, "agreement": "The slab's 4 methods with dispersion span 0.17 eV, or 11% of r²SCAN+rVV10's value."}, {"quantity": "reaction energy with all the products on the surface, from the layer and the gas apart", "eV": {"r²SCAN+rVV10": 0.53, "HSE06-D3(BJ)": 0.5, "optB88-vdW": 0.28, "rev-vdW-DF2": 0.57}, "agreement": "The slab's 4 methods with dispersion agree on the sign, and span 0.29 eV, or 55% of r²SCAN+rVV10's value."}, {"quantity": "reaction energy with its last product in the gas, from the layer and the gas apart", "eV": {"r²SCAN+rVV10": 0.76, "HSE06-D3(BJ)": 0.73, "optB88-vdW": 0.57, "rev-vdW-DF2": 0.77}, "agreement": "The slab's 4 methods with dispersion agree on the sign, and span 0.20 eV, or 26% of r²SCAN+rVV10's value."}], "states": [{"state": "the reaction's top", "energy_eV": 1.01, "lengths_Å": {"Ru150–O110": 2.6, "Ru150–C167": 2.47}, "height_of_its_Ru_above_the_undisturbed_layer's_highest_heavy_atom_Å": 2.2, "bonded_neighbours_Å": {"O110": "C109 1.24", "C167": "O168 1.14, Ru150 2.47"}, "bader_charges_e": {"O110": -1.2, "Ru150": 0.9, "C167": 1.07}, "gap_eV": {"r²SCAN+rVV10": 2.21, "HSE06-D3(BJ)": 3.07}, "dipole_e_Å": 0.03}, {"state": "the products on the surface", "energy_eV": 0.53, "lengths_Å": {"Ru150–O110": 2.19, "Ru150–C167": 5.96}, "height_of_its_Ru_above_the_undisturbed_layer's_highest_heavy_atom_Å": 2.0, "bonded_neighbours_Å": {"O110": "C109 1.25, Ru150 2.19", "C167": "O168 1.12"}, "bader_charges_e": {"O110": -1.19, "Ru150": 0.92, "C167": 1.2}, "gap_eV": {"r²SCAN+rVV10": 2.34, "HSE06-D3(BJ)": 3.2}, "dipole_e_Å": -0.29}, {"state": "the surface without what leaves", "energy_eV": 0.76, "lengths_Å": {"Ru150–O110": 2.19}, "height_of_its_Ru_above_the_undisturbed_layer's_highest_heavy_atom_Å": 2.1, "bonded_neighbours_Å": {"O110": "C109 1.25, Ru150 2.19"}, "bader_charges_e": {"O110": -1.19, "Ru150": 0.92}, "gap_eV": {"r²SCAN+rVV10": 2.26, "HSE06-D3(BJ)": 3.12}, "dipole_e_Å": -0.36}], "notes_on_the_results": {"doubts": ["Its saddle wasn't followed down to the reactants and the products."]}}], "not_searched": ["The clean face's reaction N–H* + Ru(dmbd)(CO)₃ → N–Ru(CO)₃(dmbd·H)* wasn't searched here."], "rates": {"celsius": [150, 250, 350], "gas_pressure_Pa": 10, "log10_collisions_with_a_site_per_second": [4.2, 4.1, 4.1], "the_whole_molecule": {"vibrations": "estimated", "entropy_of_adsorption_J_per_mol_K_at_250_C_and_1_bar": -201, "desorption": {"log10_rate_constant_per_second": {"r²SCAN+rVV10": [12.7, "at once", "at once"], "rev-vdW-DF2": ["at once", "at once", "at once"], "optB88-vdW": [10.6, 12.1, 13.1], "HSE06-D3(BJ)": [12.5, "at once", "at once"]}}, "log10_share_of_sites_taken_if_it_did_not_react": {"r²SCAN+rVV10": [-8.5, -9.7, -10.5], "rev-vdW-DF2": [-9.3, -10.3, -11.0], "optB88-vdW": [-6.4, -7.9, -9.0], "HSE06-D3(BJ)": [-8.3, -9.5, -10.3], "spread": [2.9, 2.4, 2.0]}}, "reactions": [{"equation": "Ru(dmbd)(CO)₃ → Ru(dmbd)(CO)₂* + CO"}, {"equation": "Ru(dmbd)(CO)₃ → RuC₉H₁₀O₃(NH₂)*, with what it took from the face in brackets"}, {"equation": "[C₅H₇O₂]* + Ru(dmbd)(CO)₃ → [C₅H₇O₂]Ru(dmbd)(CO)₂* + CO, where the inhibitor's group is in square brackets", "vibrations": "estimated", "over_its_transition_state_from_the_bound_molecule": {"log10_prefactor_per_second_at_250_C": 13.1, "arrhenius_activation_energy_eV_at_250_C": {"r²SCAN+rVV10": 1.58, "rev-vdW-DF2": 1.56, "optB88-vdW": 1.53, "HSE06-D3(BJ)": 1.71}, "log10_rate_constant_per_second": {"r²SCAN+rVV10": [-5.7, -2.1, 0.3], "rev-vdW-DF2": [-5.5, -1.9, 0.5], "optB88-vdW": [-5.1, -1.7, 0.7], "HSE06-D3(BJ)": [-7.2, -3.4, -0.7], "spread": [2.1, 1.7, 1.4]}}, "log10_reverse_rate_constant_per_second": {"r²SCAN+rVV10": [6.1, 7.2, 7.9], "rev-vdW-DF2": [5.9, 7.0, 7.8], "optB88-vdW": [5.8, 6.9, 7.7], "HSE06-D3(BJ)": [4.4, 5.8, 6.7], "spread": [1.7, 1.4, 1.2]}, "desorption_of_its_by_product": {"log10_rate_constant_per_second": {"r²SCAN+rVV10": ["at once", "at once", "at once"], "rev-vdW-DF2": ["at once", "at once", "at once"], "optB88-vdW": [12.5, 13.0, "at once"], "HSE06-D3(BJ)": ["at once", "at once", "at once"]}}, "log10_chance_that_a_colliding_molecule_reacts_before_it_leaves": {"r²SCAN+rVV10": [-18.4, -16.0, -14.2], "rev-vdW-DF2": [-19.0, -16.4, -14.6], "optB88-vdW": [-15.7, -13.7, -12.4], "HSE06-D3(BJ)": [-19.8, -17.0, -15.1], "spread": [4.1, 3.3, 2.7]}, "log10_rate_per_site_per_second_if_it_were_the_only_reaction": {"r²SCAN+rVV10": [-14.2, -11.8, -10.1], "rev-vdW-DF2": [-14.8, -12.3, -10.5], "optB88-vdW": [-11.5, -9.6, -8.3], "HSE06-D3(BJ)": [-15.6, -12.9, -11.0], "spread": [4.1, 3.3, 2.7]}}]}, "notes_on_the_results": {"doubts": ["D3's coefficients for Ru switch near these structures, by a step of about 0.15 eV for each such atom, so HSE06-D3(BJ)'s values are less sure."]}}, "run_times": ["annealing of the layer with the learned potential PET-MAD and D3(BJ), 2 runs (138 to 149 atoms): 452 to 806 s each on 16 vCPUs (AMD EPYC).", "search for the precursor's poses on the layer with the learned potential PET-MAD and D3(BJ), 2 runs (161 to 172 atoms): 845 to 1,033 s each on 16 vCPUs (AMD EPYC).", "search for the precursor's reaction in the layer with the learned potential PET-MAD and D3(BJ), 7 runs (161 to 172 atoms): 2,288 to 3,338 s each on 16 vCPUs (AMD EPYC, Intel Xeon).", "r²SCAN+rVV10 relaxation of a molecule in the DFT code, with the learned potential PET-MAD choosing the steps (23 atoms): 43 s on 16 vCPUs (AMD EPYC).", "r²SCAN+rVV10 single point of a molecule in the DFT code, with a search for lower electronic states (23 atoms): 45 s on 16 vCPUs (AMD EPYC).", "r²SCAN+rVV10 relaxation, with the learned potential PET-MAD choosing the steps, 19 runs (138 to 172 atoms): 25 to 336 s each on 16 vCPUs (AMD EPYC, Intel Xeon).", "anneals by molecular dynamics, and relaxations with a learned potential, and not DFT, 7 runs (161 to 172 atoms): 71 to 219 s each on one shared H100.", "r²SCAN+rVV10 single point, with a search for lower electronic states, 16 runs (138 to 172 atoms): 88 to 520 s each on 16 vCPUs (AMD EPYC, Intel Xeon).", "r²SCAN+rVV10 held relaxation, with the learned potential PET-MAD choosing the steps, 4 runs (161 to 172 atoms): 121 to 320 s each on 16 vCPUs (AMD EPYC, Intel Xeon).", "r²SCAN+rVV10 search for a saddle in the DFT code, with the learned potential PET-MAD choosing the steps, 5 runs (161 to 172 atoms): 108 to 1,302 s each on 16 vCPUs (Intel Xeon).", "r²SCAN+rVV10 relaxation of a molecule in the DFT code, with the learned potential PET-MAD choosing the steps (2 atoms): 14 s on 8 vCPUs (AMD EPYC).", "r²SCAN+rVV10 single point of a molecule in the DFT code, with a search for lower electronic states (2 atoms): 18 s on 8 vCPUs (AMD EPYC).", "rev-vdW-DF2 single point, with a search for lower electronic states, 2 runs (138 to 149 atoms): 56 to 57 s each on 16 vCPUs (AMD EPYC, Intel Xeon).", "optB88-vdW single point, with a search for lower electronic states, 2 runs (138 to 149 atoms): 56 to 60 s each on 16 vCPUs (AMD EPYC, Intel Xeon).", "HSE06-D3(BJ) single point, with a search for lower electronic states, 2 runs (138 to 149 atoms): 16 to 21 s each on one H200.", "rev-vdW-DF2 single point of a molecule in the DFT code, with a search for lower electronic states (23 atoms): 19 s on 16 vCPUs (AMD EPYC).", "optB88-vdW single point of a molecule in the DFT code, with a search for lower electronic states (23 atoms): 19 s on 16 vCPUs (AMD EPYC).", "HSE06-D3(BJ) single point of a molecule in the DFT code, with a search for lower electronic states (23 atoms): 10 s on one H200.", "rev-vdW-DF2 single point of a molecule in the DFT code, with a search for lower electronic states (2 atoms): 12 s on 8 vCPUs (AMD EPYC).", "optB88-vdW single point of a molecule in the DFT code, with a search for lower electronic states (2 atoms): 10 s on 8 vCPUs (AMD EPYC).", "HSE06-D3(BJ) single point of a molecule in the DFT code, with a search for lower electronic states (2 atoms): 11 s on 8 vCPUs (AMD EPYC).", "rev-vdW-DF2 single points on 6 structures in the DFT code, with a search for lower electronic states (172 atoms): 731 s on 16 vCPUs (Intel Xeon).", "optB88-vdW single points on 6 structures in the DFT code, with a search for lower electronic states (172 atoms): 617 s on 16 vCPUs (Intel Xeon).", "HSE06-D3(BJ) single points on 6 structures in the DFT code, with a search for lower electronic states (172 atoms): 132 s on one H100.", "ωB97M-V single point, with a search for lower electronic states (138 atoms): 36 s on one H200.", "ωB97M-V single point of a molecule in the DFT code, with a search for lower electronic states (23 atoms): 23 s on one H200.", "ωB97M-V single point of a molecule in the DFT code, with a search for lower electronic states (2 atoms): 28 s on 8 vCPUs (AMD EPYC).", "rev-vdW-DF2 single points on 8 structures in the DFT code, with a search for lower electronic states (161 atoms): 884 s on 16 vCPUs (Intel Xeon).", "optB88-vdW single points on 8 structures in the DFT code, with a search for lower electronic states (161 atoms): 353 s on 16 vCPUs (AMD EPYC).", "HSE06-D3(BJ) single points on 8 structures in the DFT code, with a search for lower electronic states (161 atoms): 1,214 s on 16 vCPUs (AMD EPYC).", "ωB97M-V single points on 8 structures in the DFT code, with a search for lower electronic states (161 atoms): 6,159 s on 16 vCPUs (AMD EPYC)."]}